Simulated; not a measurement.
{"material": "monolayer HfSe₂ on Au(110)", "family": "contacts to monolayer semiconductors", "design": {"channel": "HfSe2", "contact": "Au", "face": "(110)"}, "system": "monolayer HfSe₂ on Au(110)", "channel": "HfSe₂", "contact": "Au", "contact_structure": "fcc", "contact_face": "(110)", "method": "One unstrained sheet on a slab of the contact, relaxed in r²SCAN+rVV10 by our DFT code, with 0.1 eV of Gaussian smearing, from a structure that the learned potential PET-MAD had chosen and relaxed. The free sheet's HSE06 band edges, with spin–orbit shifts from r²SCAN in VASP, are placed by the electrostatic potential at the sheet's innermost atoms. The values are the cells' weighted mean.", "check_against_measurements": {"summary": "Against published spectra of 18 monolayers on clean conductors (such as those of Bruix et al.), hole barriers were 0.20 eV off (root mean square, and 0.64 at worst), and the change from one channel to another 0.13 eV off, while three monolayer transistors' electron barriers (Xing et al. and Liu et al.) were 0.16 to 0.63 eV under the calculated ones. The change from one contact to another is much less sure: in those spectra it was 0.23 eV off, no better than predicting no change (0.20), and in devices, mostly of thicker flakes that were calculated as one sheet, it was 0.34 eV off against 0.42, a gain that rests on one laboratory's series, with only 5 of 14 large calculated changes measured at half their size or more. One more measured contact gave no result, as its relaxation didn't settle. A later comparison, with one spectrum each of MoSSe, WSSe, PtTe₂, phosphorene, arsenene and PbI₂ (such as that of Sakano et al.), was worse: their hole barriers were 0.38 eV off (0.73 for phosphorene), and a change of channel 0.41 eV, against 0.73 for predicting none. Beyond those, only the dichalcogenides of Mo and W, PtSe₂, InSe and GaSe were compared. The other properties, the metallic compounds and most of the other contacts weren't.", "properties": {"electron barrier": {"bar": "missed, with an error of 0.23 eV in a change of contact in spectra, against 0.20 for predicting no change, though it met the bar in devices and, over all the spectra, for a change of channel", "least_change_taken_as_resolved": "0.45 eV"}, "hole barrier": {"bar": "missed, with an error of 0.23 eV in a change of contact in spectra, against 0.20 for predicting no change, though it met the bar in devices and, over all the spectra, for a change of channel", "least_change_taken_as_resolved": "0.45 eV"}}, "failed": {"a barrier's change between two contacts, against spectra": "an error in a change of 0.23 eV, against a bar of 0.40 and 0.20 for predicting no change, though it beat that against devices"}}, "limits": "This is an ideal, clean and static contact to an undoped sheet, unlike a metal that is evaporated straight onto one. The free sheet's edges are moved rigidly, which leaves out the contact's screening of the gap and the mixing of their states. Barriers read from transistors can be far lower. Only pure Fe, Co and Ni have spin, and no charge density wave is looked for, though a contact's free top layer can relax into one. The sheet can shift one thin slab's work function by up to about 0.3 eV.", "caution": "Some of these results are doubtful; see the notes after them.", "definitions": "The electron barrier is the sheet's conduction edge less the Fermi level, and the hole barrier the Fermi level less its valence edge. The spacing is between the two facing planes of atoms. The work of separation parts the two without letting either relax.", "free_sheet": {"structure": "1T", "lattice_A": [3.754, 3.754], "ionisation_energy_eV": 5.908, "electron_affinity_eV": 4.772}, "values": {"electron_barrier_eV": 0.228, "hole_barrier_eV": 0.908, "work_function_of_slab_underside_eV": 5.019, "vacuum_level_change_on_adding_sheet_eV": -0.129, "rigid_work_of_separation_J_per_m2": 0.72, "spacing_between_outer_planes_A": 2.507}, "cells": [{"contact_thickness": "6 planes", "contact_strains": [0.0414, -0.0138], "area_A2": 97.66, "weight": 0.5, "values": {"electron_barrier_eV": 0.199, "hole_barrier_eV": 0.937, "work_function_of_slab_underside_eV": 4.924, "vacuum_level_change_on_adding_sheet_eV": -0.084, "rigid_work_of_separation_J_per_m2": 0.756, "spacing_between_outer_planes_A": 2.497}, "largest_force_eV_per_A": 0.018, "structure_from_learned_potential": {"cell_A": [[-1.877, 9.754, 0.0], [-9.386, -3.251, 0.0], [0.0, 0.0, 26.769]], "symbols": ["Hf", "Se", "Se", "Hf", "Se", "Se", "Hf", "Se", "Se", "Hf", "Se", "Se", "Hf", "Se", "Se", "Hf", "Se", "Se", "Hf", "Se", "Se", "Hf", "Se", "Se", "Au", "Au", "Au", "Au", "Au", "Au", "Au", "Au", "Au", "Au", "Au", "Au", "Au", "Au", "Au", "Au", "Au", "Au", "Au", "Au", "Au", "Au", "Au", "Au", "Au", "Au", "Au", "Au", "Au", "Au", "Au", "Au", "Au", "Au", "Au", "Au", "Au", "Au", "Au", "Au", "Au", "Au", "Au", "Au", "Au", "Au", "Au", "Au"], "positions_A": [[-12.528, 5.075, 18.224], [-12.495, 7.23, 19.767], [-10.639, 6.151, 16.638], [-14.357, 8.305, 18.195], [-14.374, 10.475, 19.736], [-12.479, 9.405, 16.613], [-8.754, 5.038, 18.203], [-8.727, 7.216, 19.725], [-6.876, 6.085, 16.59], [-10.621, 8.327, 18.227], [-10.602, 10.489, 19.769], [-8.772, 9.394, 16.597], [-12.48, 11.54, 18.211], [-12.506, 13.727, 19.738], [-10.603, 12.618, 16.626], [-4.98, 5.032, 18.173], [-5.016, 7.205, 19.71], [-3.081, 6.163, 16.615], [-6.881, 8.306, 18.142], [-6.842, 10.444, 19.736], [-4.985, 9.393, 16.597], [-8.707, 11.534, 18.212], [-8.733, 13.726, 19.729], [-6.846, 12.622, 16.604], [-4.704, -1.548, 14.035], [-8.679, -0.403, 14.109], [0.045, -0.069, 14.07], [-3.982, 1.216, 14.038], [-8.028, 2.513, 14.079], [-3.275, 3.979, 14.012], [-7.289, 5.373, 14.034], [-2.575, 6.811, 14.047], [-4.93, 6.096, 12.748], [-7.048, -2.383, 12.762], [-9.628, 4.47, 12.753], [-2.314, -0.84, 12.793], [-6.376, 0.472, 12.804], [-1.593, 1.969, 12.801], [-5.671, 3.272, 12.796], [-0.926, 4.827, 12.766], [-3.285, 4.064, 11.227], [-7.274, 5.284, 11.227], [-7.978, 2.439, 11.227], [-2.581, 6.909, 11.227], [-6.57, 8.129, 11.227], [-1.877, 9.754, 11.227], [-3.989, 1.219, 11.227], [-8.682, -0.406, 11.227], [-1.643, 2.032, 9.829], [-5.632, 3.252, 9.829], [-6.336, 0.406, 9.829], [-0.939, 4.877, 9.829], [-4.928, 6.096, 9.829], [-9.621, 4.471, 9.829], [-4.224, 8.942, 9.829], [-8.917, 7.316, 9.829], [0.0, 0.0, 8.242], [-3.989, 1.219, 8.242], [-4.693, -1.626, 8.242], [-8.682, -0.406, 8.242], [-3.285, 4.064, 8.242], [-7.978, 2.439, 8.242], [-2.581, 6.909, 8.242], [-7.274, 5.284, 8.242], [-9.621, 4.471, 7.0], [-2.346, -0.813, 7.0], [-4.928, 6.096, 7.0], [-7.04, -2.439, 7.0], [-1.643, 2.032, 7.0], [-6.336, 0.406, 7.0], [-0.939, 4.877, 7.0], [-5.632, 3.252, 7.0]]}, "structure_after_dft": {"cell_A": [[-1.877, 9.754, 0.0], [-9.386, -3.251, 0.0], [0.0, 0.0, 26.769]], "symbols": ["Hf", "Se", "Se", "Hf", "Se", "Se", "Hf", "Se", "Se", "Hf", "Se", "Se", "Hf", "Se", "Se", "Hf", "Se", "Se", "Hf", "Se", "Se", "Hf", "Se", "Se", "Au", "Au", "Au", "Au", "Au", "Au", "Au", "Au", "Au", "Au", "Au", "Au", "Au", "Au", "Au", "Au", "Au", "Au", "Au", "Au", "Au", "Au", "Au", "Au", "Au", "Au", "Au", "Au", "Au", "Au", "Au", "Au", "Au", "Au", "Au", "Au", "Au", "Au", "Au", "Au", "Au", "Au", "Au", "Au", "Au", "Au", "Au", "Au"], "positions_A": [[-12.509, 5.073, 18.127], [-12.504, 7.231, 19.66], [-10.629, 6.151, 16.545], [-14.371, 8.307, 18.091], [-14.382, 10.466, 19.652], [-12.491, 9.412, 16.516], [-8.742, 5.047, 18.12], [-8.73, 7.223, 19.626], [-6.869, 6.095, 16.506], [-10.621, 8.328, 18.121], [-10.608, 10.479, 19.674], [-8.774, 9.4, 16.491], [-12.491, 11.534, 18.127], [-12.499, 13.725, 19.647], [-10.616, 12.628, 16.536], [-4.986, 5.029, 18.09], [-5.014, 7.211, 19.609], [-3.08, 6.156, 16.532], [-6.873, 8.322, 18.05], [-6.86, 10.452, 19.635], [-4.983, 9.396, 16.498], [-8.732, 11.541, 18.101], [-8.733, 13.718, 19.643], [-6.857, 12.632, 16.503], [-4.687, -1.56, 14.002], [-8.664, -0.406, 14.072], [0.054, -0.047, 14.026], [-3.968, 1.205, 14.012], [-8.022, 2.482, 14.041], [-3.292, 3.974, 13.982], [-7.309, 5.364, 14.003], [-2.57, 6.804, 14.013], [-4.935, 6.094, 12.774], [-7.036, -2.379, 12.764], [-9.632, 4.456, 12.768], [-2.304, -0.85, 12.795], [-6.357, 0.467, 12.795], [-1.594, 1.968, 12.795], [-5.675, 3.274, 12.793], [-0.932, 4.808, 12.773], [-3.285, 4.064, 11.235], [-7.274, 5.284, 11.235], [-7.978, 2.439, 11.235], [-2.581, 6.909, 11.235], [-6.57, 8.129, 11.235], [-1.877, 9.754, 11.235], [-3.989, 1.219, 11.235], [-8.682, -0.406, 11.235], [-1.643, 2.032, 9.9], [-5.632, 3.252, 9.9], [-6.336, 0.406, 9.9], [-0.939, 4.877, 9.9], [-4.928, 6.096, 9.9], [-9.621, 4.471, 9.9], [-4.224, 8.942, 9.9], [-8.917, 7.316, 9.9], [0.0, 0.0, 8.333], [-3.989, 1.219, 8.333], [-4.693, -1.626, 8.333], [-8.682, -0.406, 8.333], [-3.285, 4.064, 8.333], [-7.978, 2.439, 8.333], [-2.581, 6.909, 8.333], [-7.274, 5.284, 8.333], [-9.621, 4.471, 7.109], [-2.346, -0.813, 7.109], [-4.928, 6.096, 7.109], [-7.04, -2.439, 7.109], [-1.643, 2.032, 7.109], [-6.336, 0.406, 7.109], [-0.939, 4.877, 7.109], [-5.632, 3.252, 7.109]]}}, {"contact_thickness": "7 planes", "contact_strains": [0.0414, -0.0138], "area_A2": 97.66, "weight": 0.5, "values": {"electron_barrier_eV": 0.257, "hole_barrier_eV": 0.879, "work_function_of_slab_underside_eV": 5.113, "vacuum_level_change_on_adding_sheet_eV": -0.173, "rigid_work_of_separation_J_per_m2": 0.684, "spacing_between_outer_planes_A": 2.517}, "largest_force_eV_per_A": 0.01, "structure_from_learned_potential": {"cell_A": [[-1.877, 9.754, 0.0], [-9.386, -3.251, 0.0], [0.0, 0.0, 28.201]], "symbols": ["Hf", "Se", "Se", "Hf", "Se", "Se", "Hf", "Se", "Se", "Hf", "Se", "Se", "Hf", "Se", "Se", "Hf", "Se", "Se", "Hf", "Se", "Se", "Hf", "Se", "Se", "Au", "Au", "Au", "Au", "Au", "Au", "Au", "Au", "Au", "Au", "Au", "Au", "Au", "Au", "Au", "Au", "Au", "Au", "Au", "Au", "Au", "Au", "Au", "Au", "Au", "Au", "Au", "Au", "Au", "Au", "Au", "Au", "Au", "Au", "Au", "Au", "Au", "Au", "Au", "Au", "Au", "Au", "Au", "Au", "Au", "Au", "Au", "Au", "Au", "Au", "Au", "Au", "Au", "Au", "Au", "Au"], "positions_A": [[-12.554, 5.085, 19.653], [-12.521, 7.238, 21.197], [-10.664, 6.161, 18.069], [-14.383, 8.314, 19.626], [-14.399, 10.485, 21.168], [-12.507, 9.416, 18.042], [-8.78, 5.046, 19.632], [-8.754, 7.224, 21.152], [-6.901, 6.092, 18.019], [-10.649, 8.337, 19.656], [-10.626, 10.498, 21.201], [-8.8, 9.404, 18.024], [-12.504, 11.549, 19.642], [-12.532, 13.737, 21.168], [-10.628, 12.627, 18.055], [-5.003, 5.039, 19.603], [-5.044, 7.214, 21.137], [-3.105, 6.172, 18.044], [-6.908, 8.315, 19.568], [-6.868, 10.452, 21.165], [-5.01, 9.402, 18.024], [-8.733, 11.543, 19.642], [-8.758, 13.734, 21.159], [-6.871, 12.63, 18.034], [-4.705, -1.547, 15.473], [-8.676, -0.4, 15.546], [0.044, -0.064, 15.507], [-3.981, 1.217, 15.478], [-8.033, 2.516, 15.517], [-3.276, 3.98, 15.452], [-7.291, 5.376, 15.469], [-2.58, 6.811, 15.486], [-4.931, 6.096, 14.185], [-7.049, -2.38, 14.201], [-9.632, 4.472, 14.191], [-2.314, -0.839, 14.233], [-6.374, 0.477, 14.247], [-1.593, 1.972, 14.245], [-5.672, 3.274, 14.242], [-0.928, 4.829, 14.206], [-3.285, 4.064, 12.688], [-7.274, 5.284, 12.688], [-7.978, 2.439, 12.688], [-2.581, 6.909, 12.688], [-6.57, 8.129, 12.688], [-1.877, 9.754, 12.688], [-3.989, 1.219, 12.688], [-8.682, -0.406, 12.688], [-1.643, 2.032, 11.218], [-5.632, 3.252, 11.218], [-6.336, 0.406, 11.218], [-0.939, 4.877, 11.218], [-4.928, 6.096, 11.218], [-9.621, 4.471, 11.218], [-4.224, 8.942, 11.218], [-8.917, 7.316, 11.218], [0.0, 0.0, 9.824], [-3.989, 1.219, 9.824], [-4.693, -1.626, 9.824], [-8.682, -0.406, 9.824], [-3.285, 4.064, 9.824], [-7.978, 2.439, 9.824], [-2.581, 6.909, 9.824], [-7.274, 5.284, 9.824], [-9.621, 4.471, 8.21], [-2.346, -0.813, 8.21], [-4.928, 6.096, 8.21], [-7.04, -2.439, 8.21], [-1.643, 2.032, 8.21], [-6.336, 0.406, 8.21], [-0.939, 4.877, 8.21], [-5.632, 3.252, 8.21], [-7.978, 2.439, 7.0], [-2.581, 6.909, 7.0], [-3.285, 4.064, 7.0], [-7.274, 5.284, 7.0], [0.0, 0.0, 7.0], [-4.693, -1.626, 7.0], [-8.682, -0.406, 7.0], [-3.989, 1.219, 7.0]]}, "structure_after_dft": {"cell_A": [[-1.877, 9.754, 0.0], [-9.386, -3.251, 0.0], [0.0, 0.0, 28.201]], "symbols": ["Hf", "Se", "Se", "Hf", "Se", "Se", "Hf", "Se", "Se", "Hf", "Se", "Se", "Hf", "Se", "Se", "Hf", "Se", "Se", "Hf", "Se", "Se", "Hf", "Se", "Se", "Au", "Au", "Au", "Au", "Au", "Au", "Au", "Au", "Au", "Au", "Au", "Au", "Au", "Au", "Au", "Au", "Au", "Au", "Au", "Au", "Au", "Au", "Au", "Au", "Au", "Au", "Au", "Au", "Au", "Au", "Au", "Au", "Au", "Au", "Au", "Au", "Au", "Au", "Au", "Au", "Au", "Au", "Au", "Au", "Au", "Au", "Au", "Au", "Au", "Au", "Au", "Au", "Au", "Au", "Au", "Au"], "positions_A": [[-12.536, 5.079, 19.589], [-12.528, 7.246, 21.126], [-10.66, 6.16, 18.004], [-14.396, 8.322, 19.561], [-14.406, 10.488, 21.114], [-12.522, 9.42, 17.978], [-8.768, 5.047, 19.57], [-8.758, 7.233, 21.084], [-6.898, 6.101, 17.962], [-10.648, 8.335, 19.579], [-10.635, 10.492, 21.132], [-8.798, 9.409, 17.954], [-12.511, 11.55, 19.579], [-12.526, 13.739, 21.113], [-10.642, 12.636, 17.989], [-5.011, 5.039, 19.542], [-5.042, 7.224, 21.075], [-3.109, 6.17, 17.989], [-6.9, 8.326, 19.51], [-6.887, 10.464, 21.098], [-5.005, 9.408, 17.967], [-8.757, 11.552, 19.562], [-8.759, 13.734, 21.105], [-6.885, 12.638, 17.97], [-4.698, -1.54, 15.444], [-8.667, -0.406, 15.51], [0.053, -0.059, 15.466], [-3.967, 1.212, 15.453], [-8.023, 2.487, 15.482], [-3.282, 3.967, 15.427], [-7.305, 5.375, 15.444], [-2.572, 6.796, 15.453], [-4.934, 6.093, 14.166], [-7.039, -2.378, 14.159], [-9.629, 4.457, 14.162], [-2.313, -0.848, 14.19], [-6.359, 0.472, 14.195], [-1.595, 1.97, 14.194], [-5.668, 3.275, 14.195], [-0.93, 4.812, 14.168], [-3.285, 4.064, 12.685], [-7.274, 5.284, 12.685], [-7.978, 2.439, 12.685], [-2.581, 6.909, 12.685], [-6.57, 8.129, 12.685], [-1.877, 9.754, 12.685], [-3.989, 1.219, 12.685], [-8.682, -0.406, 12.685], [-1.643, 2.032, 11.244], [-5.632, 3.252, 11.244], [-6.336, 0.406, 11.244], [-0.939, 4.877, 11.244], [-4.928, 6.096, 11.244], [-9.621, 4.471, 11.244], [-4.224, 8.942, 11.244], [-8.917, 7.316, 11.244], [0.0, 0.0, 9.873], [-3.989, 1.219, 9.873], [-4.693, -1.626, 9.873], [-8.682, -0.406, 9.873], [-3.285, 4.064, 9.873], [-7.978, 2.439, 9.873], [-2.581, 6.909, 9.873], [-7.274, 5.284, 9.873], [-9.621, 4.471, 8.298], [-2.346, -0.813, 8.298], [-4.928, 6.096, 8.298], [-7.04, -2.439, 8.298], [-1.643, 2.032, 8.298], [-6.336, 0.406, 8.298], [-0.939, 4.877, 8.298], [-5.632, 3.252, 8.298], [-7.978, 2.439, 7.082], [-2.581, 6.909, 7.082], [-3.285, 4.064, 7.082], [-7.274, 5.284, 7.082], [0.0, 0.0, 7.082], [-4.693, -1.626, 7.082], [-8.682, -0.406, 7.082], [-3.989, 1.219, 7.082]]}}], "notes_on_the_results": {"known_limit": "For monolayer HfSe₂ on Au(110), the barriers depend on where in the sheet its HSE06 edges are lined up. If r²SCAN+rVV10's potential is read at the face that is away from the contact, in place of the innermost atoms, the electron barrier is about 0.12 eV lower, and the hole barrier as much higher, which is 11% of the sheet's gap. Which reading is the better is untested here, so that is an uncertainty, and not a correction. Both come from the same runs of our DFT code, and differ because the contact doesn't shift the potential evenly through the sheet.", "notes": ["in the slab's own method the sheet's conduction edge lies at +0.06 eV from the Fermi level, so with 0.1 eV of smearing electrons enter that band and hold the Fermi level there; the electron barrier uses HSE06's edge with its spin–orbit shift, which lies at +0.17 eV from that one", "some of the sheet's atoms lie about a bond's length from the contact's, so mixed states may lie in its gap"]}, "run_times": ["starting structure from the learned potential PET-MAD, 2 runs (72 to 80 atoms): 41 to 45 s each on 16 vCPUs (AMD EPYC).", "r²SCAN+rVV10 relaxation in our DFT code, 2 runs (72 to 80 atoms): 563 to 791 s each on 16 vCPUs (AMD EPYC).", "r²SCAN+rVV10 single point in our DFT code, 2 runs (72 to 80 atoms): 186 to 376 s each on 60 vCPUs (Intel Xeon).", "r²SCAN+rVV10 single points on the whole and its two parts in our DFT code, 2 runs (72 to 80 atoms): 177 to 488 s each on 16 vCPUs (AMD EPYC)."]}